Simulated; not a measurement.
{"material": "amorphous Ge₃₃As₈Te₅₉", "family": "infrared chalcogenide glasses", "design": {"base": "Te", "second": "As", "second_percent": 8, "third": "Ge", "third_percent": 33, "fourth": null, "fourth_percent": 0}, "nominal_atomic_percent": {"As": 8.0, "Ge": 33.0, "Te": 59.0}, "method": "One cell of this glass, which learned potentials quenched from the melt and DFT then relaxed. One cell's values scatter about the glass's. The melts were cooled under a load, which was chosen to bring six trial glasses near their measured densities. So fast a quench leaves more disorder than a real glass has, and the composition may really crystallise or unmix. VASP then calculated the cells in r²SCAN+rVV10 at one k-point, without spin. A cell counts as relaxed if no force is over 0.15 eV/Å. A learned potential proposes how the ions follow a strain or a field, and directions in which it slides are pinned. That can leave one cell's modulus a fifth too high. The moduli are Voigt's averages, an upper bound. Neighbours are counted within 0.4 Å of the sum of their covalent radii but not across four-membered rings, and their means are over the atoms. The mean bond length averages each kind of bond's median. The formation energy is from the elements' crystals and molecules, whose runs had their own cutoff and k-meshes, with no correction. The electrons' responses are plain r²SCAN's. The spectrum is of independent electrons on a finer mesh, with the empty bands raised by HSE06's shift. Tauc's line is fitted where α is 100,000 to 400,000 per cm. The index is at 1550 nm, from that spectrum alone. The index leaves out the defects' absorption, below the Tauc gap or under 0.25 eV in r²SCAN. A nearly gapless cell's index can be a fifth from the others'.", "check_against_measurements": {"summary": "Against measurements on chalcogenide films and glasses, this method's mean error, and its root-mean-square error in a change, were: density 3% low and 4% (32 cases, and 1 with no value); Young's modulus 14% low and 20% (32 cases); index 7% high and 11% (18 cases); dielectric constant κ 4% high and 24% (8 cases, and 2 with no value); Tauc gap 22% low and 29% (27 cases). Over amorphous materials of all sorts, they were 1% high and 2% for 50 bond lengths, and 1% high and 13% for 53 coordination numbers. Between like materials the Tauc gap did no better than predicting no change. There were too few cases to judge dielectric constant κ. No formation energy or thermal conductivity was compared.", "properties": {"density": {"bar": "met", "least_change_taken_as_resolved": "10%"}, "Young's modulus": {"bar": "missed, with an error in a change of 20%, against a bar of 13% and 44% for predicting no change", "least_change_taken_as_resolved": "22%"}, "refractive index": {"bar": "missed, with an error in a change of 11%, against a bar of 3.5% and 22% for predicting no change", "least_change_taken_as_resolved": "13%"}, "mean bond length": {"bar": "missed, with an error in a change of 2.7% among films, against a bar of 2% and 22% for predicting no change", "least_change_taken_as_resolved": "4%"}, "mean coordination number": {"bar": "missed, with an error in a change of 13% (15% among films), against a bar of 10% and 69% for predicting no change", "least_change_taken_as_resolved": "17%"}}, "failed": {"Tauc gap, between like materials": "an error in a change of 29%, against a bar of 9% and 24% for predicting no change"}}, "atoms_in_the_cell": {"As": 8, "Ge": 33, "Te": 59}, "density_g_per_cm3": 5.379, "youngs_modulus_gpa": 23.192, "mean_coordination": 2.78, "mean_bond_length_angstrom": 2.651, "formation_energy_ev_per_atom": 0.057, "bulk_modulus_gpa": 16.74, "shear_modulus_gpa": 9.137, "failures": [], "structure_from_the_learned_potential": {"cubic_cell_side_angstrom": 14.596, "positions_angstrom": {"As": [[11.098, 9.08, 1.54], [6.063, 7.101, 11.346], [8.611, 3.1, 14.532], [1.627, 2.016, 2.913], [9.617, 7.542, 7.14], [12.706, 10.834, 0.795], [8.59, 12.179, 14.165], [1.313, 12.375, 9.974]], "Ge": [[5.236, 11.225, 5.901], [2.565, 12.584, 6.733], [1.255, 4.385, 3.429], [1.329, 10.552, 5.721], [9.292, 10.819, 1.521], [6.673, 13.325, 10.711], [8.067, 5.88, 12.592], [7.734, 10.462, 12.581], [13.251, 9.675, 13.245], [0.413, 8.909, 9.697], [13.717, 2.626, 6.628], [10.986, 7.903, 11.114], [12.596, 2.019, 14.176], [10.304, 1.579, 8.586], [7.996, 14.355, 2.6], [7.875, 8.529, 5.706], [13.471, 0.932, 9.484], [10.342, 2.455, 4.468], [6.388, 2.326, 4.608], [13.805, 1.584, 2.762], [5.089, 1.845, 13.395], [1.506, 0.514, 12.69], [3.606, 5.763, 13.708], [3.268, 12.071, 2.848], [13.829, 5.051, 10.576], [11.76, 8.978, 3.954], [7.826, 1.71, 8.732], [4.59, 14.045, 14.209], [6.976, 3.88, 1.542], [4.094, 3.067, 5.444], [11.778, 4.307, 11.998], [2.404, 5.841, 10.135], [0.013, 10.321, 2.256]], "Te": [[14.175, 13.709, 11.525], [13.142, 7.156, 9.111], [4.244, 11.283, 8.333], [12.566, 3.702, 1.752], [13.359, 14.41, 0.958], [2.187, 10.068, 0.79], [8.398, 7.733, 3.26], [6.796, 8.223, 9.083], [7.794, 11.133, 5.833], [2.075, 13.77, 0.277], [4.418, 13.616, 5.077], [10.307, 12.74, 2.908], [10.9, 3.594, 7.03], [0.369, 12.33, 3.882], [6.195, 14.3, 8.367], [11.68, 10.906, 11.529], [9.005, 8.337, 13.294], [14.233, 11.089, 8.392], [3.602, 1.113, 11.228], [4.698, 4.903, 11.066], [14.29, 8.353, 3.906], [4.432, 3.637, 7.945], [1.035, 9.884, 12.104], [0.481, 2.849, 13.186], [5.709, 12.517, 1.398], [7.18, 3.942, 7.541], [2.708, 7.396, 1.537], [0.262, 5.628, 1.331], [1.091, 3.834, 9.08], [10.02, 5.276, 0.155], [0.916, 6.277, 12.215], [1.635, 14.457, 8.29], [10.978, 9.624, 7.91], [8.391, 0.614, 5.262], [3.783, 9.765, 4.287], [2.715, 8.051, 8.779], [12.611, 0.709, 4.909], [6.97, 9.715, 2.009], [6.031, 6.001, 0.364], [1.861, 1.608, 5.491], [4.386, 12.559, 11.923], [7.687, 4.502, 3.975], [5.753, 7.308, 6.627], [11.087, 6.724, 5.128], [12.464, 7.175, 13.325], [9.898, 1.234, 1.224], [9.958, 5.484, 10.422], [7.38, 2.658, 11.102], [7.773, 0.302, 12.489], [11.11, 11.051, 5.47], [11.288, 1.822, 11.026], [11.608, 13.966, 8.207], [2.972, 3.267, 0.065], [5.169, 9.978, 12.716], [3.651, 5.246, 3.998], [14.066, 4.867, 5.231], [10.872, 12.953, 13.163], [5.574, 1.736, 2.105], [8.216, 11.339, 10.195]]}}, "structure_relaxed_by_dft": {"cubic_cell_side_angstrom": 14.811, "positions_angstrom": {"As": [[11.241, 9.343, 1.514], [5.817, 7.3, 11.38], [9.079, 3.564, 14.401], [1.757, 2.017, 2.99], [9.937, 7.796, 7.198], [12.913, 11.059, 0.791], [8.788, 12.401, 14.309], [1.309, 12.689, 10.107]], "Ge": [[5.335, 11.424, 6.132], [2.498, 12.691, 6.832], [1.238, 4.382, 3.502], [1.361, 10.659, 5.708], [9.448, 11.117, 1.526], [6.724, 13.39, 10.799], [7.636, 6.109, 12.836], [7.988, 10.595, 12.795], [13.424, 9.81, 13.473], [0.422, 8.989, 9.989], [13.692, 2.555, 6.737], [10.955, 7.977, 11.558], [12.675, 2.051, 14.509], [10.415, 1.503, 8.606], [8.024, 0.018, 2.324], [8.041, 8.831, 5.946], [13.677, 0.987, 9.524], [10.494, 2.249, 4.321], [6.633, 2.682, 4.556], [14.14, 1.512, 2.818], [5.1, 1.838, 13.433], [1.456, 0.476, 12.929], [3.602, 5.703, 13.869], [3.374, 12.313, 3.044], [13.986, 5.165, 10.825], [11.885, 9.247, 3.941], [7.914, 1.613, 8.77], [4.65, 14.305, 14.443], [7.238, 3.873, 1.223], [4.264, 3.303, 5.429], [11.951, 4.298, 12.217], [2.371, 5.86, 10.408], [0.029, 10.468, 2.231]], "Te": [[14.344, 13.942, 11.67], [13.27, 7.332, 9.421], [4.175, 11.435, 8.491], [12.826, 3.652, 1.935], [13.615, 14.625, 0.933], [2.288, 10.125, 0.911], [8.122, 7.921, 3.481], [7.441, 7.135, 9.357], [7.919, 11.439, 6.008], [2.115, 13.93, 0.288], [4.433, 13.802, 5.306], [10.353, 13.122, 2.879], [10.972, 3.462, 6.892], [0.443, 12.485, 3.861], [6.21, 14.441, 8.466], [11.791, 11.007, 11.763], [8.993, 8.333, 13.617], [14.551, 11.167, 8.619], [3.531, 0.911, 11.378], [4.664, 4.88, 11.304], [14.401, 8.52, 3.86], [4.601, 3.803, 7.961], [1.016, 10.04, 12.379], [0.5, 2.849, 13.452], [5.865, 12.974, 1.55], [7.342, 3.812, 7.434], [2.704, 7.43, 1.546], [0.212, 5.588, 1.409], [1.014, 3.909, 9.317], [10.138, 5.554, 0.842], [0.873, 6.355, 12.498], [1.469, 14.632, 8.272], [11.307, 9.888, 7.925], [8.294, 0.591, 5.064], [3.936, 9.953, 4.449], [2.764, 8.126, 9.122], [12.965, 0.571, 4.962], [7.124, 10.115, 2.205], [6.017, 6.076, 0.392], [2.15, 1.718, 5.553], [4.496, 12.647, 12.228], [8.429, 4.438, 3.511], [5.928, 7.729, 7.054], [11.293, 6.978, 5.15], [12.6, 7.31, 13.655], [10.065, 1.366, 0.733], [10.089, 5.536, 10.757], [7.51, 2.612, 11.124], [7.954, 0.22, 12.431], [11.199, 11.326, 5.481], [11.469, 1.854, 11.021], [11.844, 14.192, 8.232], [3.064, 3.199, 0.006], [5.453, 10.25, 13.33], [3.574, 5.469, 4.059], [14.272, 4.797, 5.354], [11.09, 13.154, 13.327], [5.669, 1.93, 2.08], [8.161, 11.302, 10.294]]}}, "run_times": ["melt and quench on a learned NEP in LAMMPS, and an anneal on PET-MAD-S 1.6, 6 runs (100 atoms): 670 to 1,300 s each on 4 vCPUs (AMD EPYC, Intel Xeon).", "r²SCAN+rVV10 relaxation in VASP, 6 runs (100 atoms): 627 to 1,464 s each on 16 vCPUs (AMD EPYC, Intel Xeon).", "r²SCAN response to a field in VASP, with no result: 92 s on 16 vCPUs (Intel Xeon).", "r²SCAN+rVV10 elastic constants in VASP, 6 runs (100 atoms): 783 to 1,809 s each on 16 vCPUs (AMD EPYC, Intel Xeon).", "HSE06 levels in VASP, 4 runs (100 atoms): 204 to 262 s each on 16 vCPUs (AMD EPYC, Intel Xeon).", "r²SCAN optical spectrum in VASP, 4 runs (100 atoms): 505 to 1,579 s each on 16 vCPUs (AMD EPYC, Intel Xeon).", "r²SCAN response to a field in VASP, 3 runs (100 atoms): 3,239 to 7,159 s each on 16 vCPUs (AMD EPYC).", "r²SCAN+rVV10 force constants in VASP, 3 runs (100 atoms): 536 to 663 s each on 16 vCPUs (AMD EPYC, Intel Xeon)."]}